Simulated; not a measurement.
{"formula": "La3YS6", "space_group": "R-3", "property": "relaxed structure and formation energy", "method": {"name": "r²SCAN+rVV10", "program": "dft", "known_error": "On compounds with a large volume per atom in our tests, it missed measured formation enthalpies by 0.06 eV per atom and volumes by 1.7% on average. Its competing phases and elements may have used one too. Put on one zero, their energies agreed within 0.13 meV per atom in nine of ten, but about one magnetic run in fifty ended in another state."}, "notes": ["A learned potential took the relaxation's first steps, and DFT finished it. No distortion of lower symmetry was looked for, except any that an order of spins or orbitals brings, so the crystal may be unstable against one.", "The hull is built from a list of measured and predicted phases of these elements, in the same method. Most of those were relaxed by a learned potential and then loosely by DFT, which in a few left the potential's cell as it was.", "In our tests the cohesive energies of 22 transition metals missed by 0.4 eV per atom on average, and a compound carries its elements' errors in proportion.", "A label such as Y1 counts that element's sites, in the structure's order.", "Our list of phases has no other structure of this formula, so none was compared.", "The gap in r²SCAN+rVV10 is typically 20 to 30% too narrow, by our tests."], "structure": {"cell": {"a": 11.959, "c": 13.935}, "sites": [["La", "18f", 0.0475, 0.2698, 0.2012], ["Y", "3a", 0, 0, 0], ["Y", "3b", 0, 0, 0.5], ["S", "18f", 0.0242, 0.2083, 0.4003], ["S", "18f", 0.0308, 0.1909, 0.8807]], "relaxed_in": "r²SCAN+rVV10", "before_relaxation": {"source": "a calculated one from the Alexandria database", "space_group": "R-3", "cell": {"a": 11.987, "c": 14.058}, "sites": [["La", "18f", 0.0474, 0.2698, 0.2024], ["Y", "3a", 0, 0, 0], ["Y", "3b", 0, 0, 0.5], ["S", "18f", 0.025, 0.2101, 0.4012], ["S", "18f", 0.0307, 0.1904, 0.8794]]}}, "values": {"formation_energy_eV_per_atom": -2.455, "energy_above_hull_meV_per_atom": 64, "cohesive_energy_eV_per_atom": 6.0, "band_gap_eV": 3.08, "gap_is_direct": true, "least_direct_gap_eV": 3.08, "density_g_per_cm3": 4.03, "volume_Å3_per_atom": 28.76, "magnetic_order": "none", "dimensions_of_bonding": 3, "is_polar": false, "nearest_neighbours_Å": {"Y–S": 2.7, "La–S": 2.85}, "neighbours": {"La": "6 S at 2.85 to 2.94 Å", "Y1": "6 S at 2.70 Å [YS₆ octahedron, angles 86 to 94°]", "Y2": "6 S at 2.74 Å [YS₆ octahedron, angles 83 to 97°]", "S1": "1 Y at 2.74 Å and 3 La (1 at 2.85, 1 at 2.91 and 1 at 2.94 Å)", "S2": "1 Y at 2.70 Å and 3 La (1 at 2.86, 1 at 2.87 and 1 at 2.92 Å)"}, "lowest_mixture_of_other_formulas": [{"formula": "La2S3", "space_group": "Pnma", "share_of_atoms": 0.5, "formation_energy_eV_per_atom": -2.538, "structure_is_from": "the Materials Project"}, {"formula": "LaYS3", "space_group": "P2_1/m", "share_of_atoms": 0.5, "formation_energy_eV_per_atom": -2.501, "structure_is_from": "the Materials Project"}], "energy_above_that_mixture_meV_per_atom": 64}, "notes_on_the_results": {"notes": ["Through its 6 S, La shares edges with 4 La and 2 Y, and corners with 4 La (La–S–La 123 to 126°) and 2 Y. Through its 6 S, each Y shares edges with 6 La, and corners with 6 La.", "The formation energy is relative to double hcp La, hcp Y (ferromagnetic in r²SCAN+rVV10, unlike the real metal; the moments lower that metal by about 40 meV per Y atom) and orthorhombic S₈.", "The relaxed crystal is itself among the listed phases, one from Alexandria.", "No moments survive from a start with parallel spins.", "The band gap is direct, at Γ."]}, "run_times": {"relaxation_and_ground_state": ["The learned potential PET-MAD, first guess at the structure, which DFT may not use (20 atoms): 13 s on 4 vCPUs (AMD EPYC).", "r²SCAN+rVV10 single point, 2 runs (20 atoms): 9 s (3×3×3 k-mesh, spin-polarised) and 9 s (81 k-points) on 16 vCPUs (AMD EPYC).", "r²SCAN+rVV10 relaxation (20 atoms, 3×3×3 k-mesh, 5 steps): 9 s on 16 vCPUs (AMD EPYC).", "r²SCAN+rVV10 single point with band energies (20 atoms, 3×3×3 k-mesh, bands at 34 k-points): 12 s on 16 vCPUs (AMD EPYC).", "r²SCAN+rVV10 single point with band energies (20 atoms, 3×3×3 k-mesh, bands at 4 k-points): 13 s on 4 vCPUs (AMD EPYC).", "Together these used 12 vCPU-minutes."]}}